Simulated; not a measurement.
{"formula": "Ba4AgSe3", "space_group": "Pmmm", "property": "electric field gradients and quadrupole couplings", "method": {"name": "r²SCAN+rVV10", "program": "dft", "known_error": "In our tests on 74 crystals, none a known magnet or with a U, 83 quadrupole couplings lay typically 10% from the measured ones, but small ones can be far off, and in four salts with nearly degenerate d orbitals Fe's Mössbauer splittings were mostly 1.6 to 3 times too large."}, "notes": ["The gradients are for atoms at rest. Vzz is the tensor's principal value of largest size. A coupling is the size of eQVzz/h, for the isotope's tabulated quadrupole moment Q (Stone, IAEA, INDC(NDS)-0833, 2021). A site's number counts its element's sites in the structure's order.", "The gradients are those of the magnetic state, whose order, uneven filling of the orbitals or slight distortion can give a site a gradient or an asymmetry that the structure's symmetry forbids. Where it makes a site's atoms differ, the largest is given. An NQR line leaves out the hyperfine field of that order, which would split it."], "caution": "Some of these results are doubtful; see the notes after them.", "structure": {"cell": {"a": 4.653, "b": 6.612, "c": 9.547}, "sites": [["Ag", "1a", 0, 0, 0], ["Ba", "1e", 0, 0.5, 0], ["Ba", "1g", 0, 0.5, 0.5], ["Ba", "2s", 0.5, 0, 0.261], ["Se", "1c", 0, 0, 0.5], ["Se", "2t", 0.5, 0.5, 0.2519]], "relaxed_in": "r²SCAN+rVV10", "starting_structure": "a calculated one from the Open Quantum Materials Database"}, "values": {"sites": {"Ag": {"Vzz_1e21_V_per_m2": -7.29, "asymmetry": 0.04}, "Ba1": {"Vzz_1e21_V_per_m2": 10.5, "asymmetry": 0.04, "Vzz_axis": "along b (towards a neighbouring Ag)", "isotope": "137Ba", "quadrupole_coupling_size_MHz": 59.6, "highest_NQR_line_MHz": 29.8}, "Ba2": {"Vzz_1e21_V_per_m2": -0.68, "asymmetry": 0.06, "Vzz_axis": "along c", "isotope": "137Ba", "quadrupole_coupling_size_MHz": 3.87, "highest_NQR_line_MHz": 1.93}, "Ba3": {"Vzz_1e21_V_per_m2": 5.66, "asymmetry": 0.35, "Vzz_axis": "along a", "isotope": "137Ba", "quadrupole_coupling_size_MHz": 32.3, "highest_NQR_line_MHz": 16.5}, "Se1": {"Vzz_1e21_V_per_m2": 1.27, "asymmetry": 0.09}, "Se2": {"Vzz_1e21_V_per_m2": -0.51, "asymmetry": 0.01}}}, "ground_state": {"method": "r²SCAN+rVV10", "program": "dft", "energy_above_hull_meV_per_atom": 100, "magnetic_order": "ferromagnetic", "kind_of_order_is_decided_in_this_method": false}, "notes_on_the_results": {"notes": ["At Ag, Se1 and Se2, a coarser mesh of k-points may change the gradient by up to a quarter, or by 0.04 × 10²¹ V/m² where it is small.", "The remaining notes are on the crystal's structure and ground state.", "The crystal's relaxation began in space group P2/m with 8 atoms in the primitive cell, and ended within 0.03 Å of the higher symmetry of space group Pmmm.", "The magnetic order is undecided, since no order with opposed spins was tried. DFT often gives a metal weak moments that the real one lacks, so this one's may not be real."]}, "run_times": {"this_property": ["r²SCAN+rVV10 single point with electric field gradients, 2 runs (8 atoms, spin-polarised): 81 s (630 k-points) and 4.7 min (1,400 k-points) on 16 vCPUs."]}}